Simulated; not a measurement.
{"formula": "ScAlTeO6", "space_group": "P-31c", "property": "surface energy and band edges", "of": {"face": "(1 0 -1 1)", "termination": "half a plane of ScO2, with Al at 0.35 Å beneath it as cut"}, "method": {"name": "r²SCAN on a slab, with HSE06 for the band edges that are marked so", "program": "dft", "known_error": "In our tests on ten faces, ionisation energies were on average 0.4 eV off in HSE06 and 0.8 in r²SCAN, and up to 1.1 and 1.7 too low (MgO), and seven faces' affinities 0.3 and 0.4 eV off on average, and up to 0.9 and 1.2; the surface energy is untested."}, "notes": ["The band edges are the crystal's own, and leave out the face's states in the gap.", "The cut leaves half of one plane on each side, and a face that ends in a whole plane can have very different values.", "The cut breaks 10.0 Sc–O (2.15 Å) and 8.0 Al–O (1.90 Å) bonds per nm², for the two new faces together.", "The slab is bare and stoichiometric. A learned potential (PET-OMat) chose its cut and starting positions, from which r²SCAN relaxed it, with its middle held. A reconstruction may have been missed.", "The values leave out spin–orbit coupling.", "The remaining notes are on the crystal's structure and ground state.", "The gap in r²SCAN is typically 20 to 30% too narrow, by our tests."], "caution": "Some of these results are doubtful; see the notes after them.", "values": {"surface_energy_J_per_m2": 1.62, "ionisation_energy_eV": 7.1, "electron_affinity_eV": 3.1, "ionisation_energy_hse06_eV": 7.91, "electron_affinity_hse06_eV": 2.61, "gap_at_face_eV": 3.32, "filled_surface_states_above_valence_top_eV": 0.44, "empty_surface_states_below_conduction_bottom_eV": 0.24, "tensile_surface_stress_averaged_over_directions_N_per_m": -0.3, "outer_atoms_move_out_from_slab_middle_A": {"Sc": -0.39, "O": 0.04}}, "structure": {"cell": {"a": 4.957, "c": 9.149}, "sites": [["Sc", "2b", 0, 0, 0], ["Al", "2c", "1/3", "2/3", 0.25], ["Te", "2d", "2/3", "1/3", 0.25], ["O", "12i", 0.0026, 0.355, 0.1361]], "relaxed_in": "r²SCAN", "starting_structure": "a calculated one from the Alexandria database", "slab": {"atoms": 180, "thickness_A": 19.4, "surface_cell": {"a": 9.91, "b": 10.41, "gamma": 76.2}}}, "ground_state": {"method": "r²SCAN", "program": "dft", "energy_above_hull_meV_per_atom": 24, "magnetic_order": "none"}, "notes_on_the_results": {"notes": ["Relaxing forms new Sc–O bonds of 2.13 Å in place of severed ones.", "It moves O atoms by up to 1.2 Å, so the values are of a face that has rearranged, and may no longer end as it was cut."]}, "run_times": {"this_property": ["The learned potential PET-OMat, first guess at the structure, which DFT may not use (18 atoms): 8 s on 4 vCPUs (AMD EPYC).", "The learned potential PET-OMat, screening and relaxations of candidate slabs, 3 runs (at most 128 atoms): from 1.9 min (1 face) to 8.1 min (14 faces) on 16 vCPUs (AMD EPYC), summing to 14 min.", "r²SCAN relaxation in a fixed cell, 6 runs (cell with vacuum): from 46 s (72 atoms, 8 k-points, 8 steps) to 2.1 min (180 atoms, 4 k-points, 6 steps) on 16 vCPUs (Intel Xeon), summing to 8.8 min.", "r²SCAN single point, 11 runs: from 8 s (36 atoms, 45 k-points) to 1.8 min (180 atoms, 6 k-points, cell with vacuum) on 16 vCPUs (Intel Xeon), summing to 7.5 min.", "r²SCAN single point (18 atoms, 80 k-points): 35 s on 4 vCPUs (Intel Xeon).", "r²SCAN single point with band energies, 3 runs (cell with vacuum): from 2.0 min (108 atoms, 15 k-points, bands at 29 k-points) to 3.8 min (180 atoms, 6 k-points, bands at 14 k-points) on 16 vCPUs (Intel Xeon), summing to 8.0 min.", "r²SCAN single point with band energies, 2 runs (18 atoms, bands at 1 k-point): 6 s (32 k-points) and 6 s (48 k-points) on 4 vCPUs (Intel Xeon).", "HSE06 single point with band energies (18 atoms, 32 k-points, bands at 3 k-points): 28 s on 16 vCPUs (AMD EPYC).", "HSE06 single point, 3 runs (cell with vacuum): from 91 s (72 atoms, 3 k-points) to 8.0 min (108 atoms, 4 k-points) on 16 vCPUs (Intel Xeon), summing to 14 min.", "Together these used 14 vCPU-hours.", "These runs were for 3 cuts of its faces together."]}}